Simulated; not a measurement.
{"formula": "NdIr2", "space_group": "Fd-3m", "property": "relaxed structure and ground state", "method": {"name": "MS2", "program": "VASP 6.6.1", "in_general": "The crystal is relaxed with density functional theory in VASP, a plane-wave PAW code, using MS2, a meta-GGA functional, with spin. DFT starts from a learned potential's guess (PET-MAD or PET-OMat) where that lies near the starting structure, and from the starting structure too where the guess goes far. A few collinear magnetic orders are tried wherever a moment survives, and the relaxation keeps the starting symmetry unless such an order lowers it. All this is at 0 K, for perfectly ordered crystals, without zero-point energy, spin–orbit coupling, a Hubbard U or long-range dispersion forces. VASP gives the energies, forces and stresses, and our own optimiser moves the atoms and the cell, with the stress corrected for the finite cutoff. In our tests, runs on one structure settled in states up to 0.17 eV per atom apart, and volumes were up to 8% too small.", "caveats": ["Holding 4f in the core can leave false steps in formation energy against La and Lu, which keep it in the valence. We haven't measured them in MS2. A frozen 4f shell overstates the lanthanides' contraction. In our r²SCAN tests against measured cells, insulators' volumes were typically 2% too large with Pr or Nd and 1 to 2% too small with Dy to Tm, against 0.5% too large with Y, La or Lu.", "Our PAW files hold the 4f electrons of Nd in the core, as those of a trivalent ion, so its 4f moments and levels are left out unless a method treats that shell by name."]}, "notes": ["Nd is calculated as trivalent, with its 4f electrons held in the core, so their moment and levels are left out.", "Holding 4f in the core can leave false steps in formation energy against La and Lu, which keep it in the valence. We haven't measured them in MS2. A frozen 4f shell overstates the lanthanides' contraction. In our r²SCAN tests against measured cells, insulators' volumes were typically 2% too large with Pr or Nd and 1 to 2% too small with Dy to Tm, against 0.5% too large with Y, La or Lu."], "values": {"volume_Å3_per_atom": 18.13, "density_g_per_cm3": 16.14, "formation_energy_eV_per_atom": -0.664, "band_gap_eV": 0.0, "magnetic_order_without_4f_moments": "none"}, "structure": {"origin_choice": 2, "cell": {"a": 7.578}, "sites": [["Nd", "8a", 0.125, 0.125, 0.125], ["Ir", "16d", 0.5, 0.5, 0.5]], "relaxed_in": "MS2", "starting_structure": "a measured one from the Crystallography Open Database", "before_relaxation": {"space_group": "Fd-3m", "origin_choice": 2, "cell": {"a": 7.605}, "sites": [["Nd", "8a", 0.125, 0.125, 0.125], ["Ir", "16d", 0.5, 0.5, 0.5]]}}, "measured": ["Measured at an unlisted temperature: a = 7.605 Å (Lawrence et al., Physical Review B 29, 568, 1984; COD 1538594). The relaxed volume is 1.1% smaller."], "notes_on_the_results": {"notes": ["Relaxed NdIr₂: space group Fd-3m, 6 atoms in the primitive cell, 18.13 Å³ per atom, 16.14 g/cm³", "Neighbours: Nd has 12 Ir at 3.14 Å and 4 Nd at 3.28 Å. Ir has 6 Ir at 2.68 Å and 6 Nd at 3.14 Å [icosahedron].", "Formation energy: −0.664 eV per atom, from double hcp Nd (space group P6_3/mmc) and fcc Ir (space group Fm-3m).", "Magnetism: no moments. No lower state came from starting with parallel spins. Nd's 4f moment is left out, since its 4f electrons are held in the core.", "Band gap (MS2): none, so it is a metal. The density of states at the Fermi level, averaged over about 0.1 eV, is 0.42 per eV per atom."]}, "run_times": {"this_calculation": ["VASP, MS2 single point, 4 runs (6 atoms): from 2.0 min (4×4×4 k-mesh, spin-polarised, light settings) to 2.6 min (6×6×6 k-mesh, light settings) on 4 vCPUs (AMD EPYC), summing to 9.4 min.", "The learned potential PET-OMat, finite-difference Hessian to precondition DFT's relaxation (6 atoms): 10 s on 4 vCPUs (AMD EPYC).", "VASP, MS2 relaxation (6 atoms, 6×6×6 k-mesh, 3 steps): 4.6 min on 4 vCPUs (AMD EPYC).", "VASP, MS2 single point with band energies (6 atoms, 432 k-points, bands at 45 k-points): 4.4 min on 4 vCPUs (AMD EPYC).", "Together these used 74 vCPU-minutes."]}}